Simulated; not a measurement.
{"formula": "LaAu2InSn", "space_group": "P4/nmm", "property": "relaxed structure and formation energy", "method": {"name": "r²SCAN", "program": "our DFT code", "known_error": "On alloys and other crystals with few anions or none in our tests, it missed measured formation enthalpies by 0.05 eV per atom and volumes by 1.5% on average."}, "notes": ["A learned potential took the relaxation's first steps, and DFT finished it. No distortion of lower symmetry was looked for, except any that an order of spins or orbitals brings, so the crystal may be unstable against one.", "The values with spin–orbit coupling rest on a further run, with no atom moved. All the others leave it out. In our tests on six compounds, our DFT code and VASP differed by 0.01 eV per atom on average in the coupling's effect on the formation energy.", "The hull is built from a list of measured and predicted phases of these elements, in the same method. Most of those were relaxed by a learned potential and then loosely by DFT, which in a few left the potential's cell as it was.", "In our tests the cohesive energies of 22 transition metals missed by 0.4 eV per atom on average, and a compound carries its elements' errors in proportion.", "The states at the Fermi level are averaged over about 0.1 eV.", "A label such as Au1 counts that element's sites, in the structure's order.", "Our list of phases has no other structure of this formula, so none was compared.", "r²SCAN puts grey tin, the reference for Sn, about 0.1 eV per atom too far below white tin, the metal (against the real difference in Mehl et al., arXiv:2010.07168). So a metal's formation energy can be about 0.1 eV too high for each Sn atom, as our fit to measured intermetallics also finds, with a wide scatter. That changes its energy above the hull only where elemental Sn is a competing phase."], "structure": {"origin_choice": 2, "cell": {"a": 4.612, "c": 11.358}, "sites": [["La", "2c", 0.25, 0.25, 0.2366], ["Au", "2a", 0.75, 0.25, 0], ["Au", "2c", 0.25, 0.25, 0.6357], ["In", "2b", 0.75, 0.25, 0.5], ["Sn", "2c", 0.25, 0.25, 0.8676]], "relaxed_in": "r²SCAN", "before_relaxation": {"source": "a guess, made by putting other elements into a known structure and scaling its cell", "space_group": "P4/nmm", "origin_choice": 2, "cell": {"a": 4.662, "c": 11.239}, "sites": [["La", "2c", 0.25, 0.25, 0.2371], ["Au", "2a", 0.75, 0.25, 0], ["Au", "2c", 0.25, 0.25, 0.6367], ["In", "2b", 0.75, 0.25, 0.5], ["Sn", "2c", 0.25, 0.25, 0.8724]]}}, "values": {"formation_energy_eV_per_atom": -0.715, "energy_above_hull_meV_per_atom": 0, "cohesive_energy_eV_per_atom": 4.0, "band_gap_eV": 0.0, "states_at_fermi_level_per_eV_per_atom": 0.36, "unenhanced_sommerfeld_coefficient_mJ_per_K2_per_mol_of_atoms": 0.84, "density_g_per_cm3": 10.54, "volume_Å3_per_atom": 24.16, "magnetic_order": "none", "formation_energy_with_spin_orbit_eV_per_atom": -0.731, "band_gap_with_spin_orbit_eV": 0.0, "states_at_fermi_level_with_spin_orbit_per_eV_per_atom": 0.36, "dimensions_of_bonding": 3, "is_polar": false, "nearest_neighbours_Å": {"Au–Sn": 2.63, "Au–In": 2.77, "La–Sn": 3.47}, "neighbours": {"La": "4 Sn at 3.47 Å, 8 Au (4 at 3.54 and 4 at 3.57 Å) and 4 In at 3.78 Å", "Au1": "4 Sn at 2.75 Å, 4 Au at 3.26 Å and 4 La at 3.54 Å", "Au2": "1 Sn at 2.63 Å, 4 In at 2.77 Å and 4 La at 3.57 Å", "In": "4 Au at 2.77 Å, 4 In at 3.26 Å and 4 La at 3.78 Å [distorted cuboctahedron]", "Sn": "5 Au (1 at 2.63 and 4 at 2.75 Å) and 4 La at 3.47 Å"}, "lowest_mixture_of_other_formulas": [{"formula": "La2Au4InSn3", "space_group": "P-4m2", "share_of_atoms": 0.381, "formation_energy_eV_per_atom": -0.694, "structure_is_from": "Alexandria"}, {"formula": "LaAuSn", "space_group": "P6_3mc", "share_of_atoms": 0.257, "formation_energy_eV_per_atom": -0.956, "structure_is_from": "the Materials Project"}, {"formula": "AuIn2", "space_group": "Fm-3m", "share_of_atoms": 0.2, "formation_energy_eV_per_atom": -0.312, "structure_is_from": "the Materials Project"}, {"formula": "La4Au10In3", "space_group": "Cmce", "share_of_atoms": 0.162, "formation_energy_eV_per_atom": -0.781, "structure_is_by_analogy": true}], "energy_above_that_mixture_meV_per_atom": -16}, "notes_on_the_results": {"notes": ["The formation energy is relative to double hcp La, fcc Au, tetragonal In and grey Sn.", "No lower state came from starting with parallel or opposed spins."]}, "run_times": {"relaxation_and_ground_state": ["The learned potential PET-MAD, first guess at the structure, which DFT may not use (10 atoms): 11 s on 4 vCPUs (Intel Xeon).", "Our DFT code, r²SCAN single point, 9 runs: from 12 s (10 atoms, 128 k-points, light settings) to 81 s (20 atoms, 64 k-points, spin-polarised, light settings) on 4 vCPUs, summing to 7.3 min.", "Our DFT code, r²SCAN single point, 2 runs (20 atoms, 64 k-points, spin-polarised, light settings): 35 to 54 s each on 16 vCPUs.", "Our DFT code, r²SCAN relaxation (10 atoms, 192 k-points, 7 steps): 68 s on 16 vCPUs (Intel Xeon).", "Our DFT code, r²SCAN single point with band energies (10 atoms, 196 k-points, bands at 101 k-points): 8 s on 16 vCPUs (AMD EPYC).", "Our DFT code, r²SCAN single point with density of states (10 atoms, 147 k-points, 1,176-point k-mesh for the density of states): 7 s on 16 vCPUs (AMD EPYC).", "Our DFT code, r²SCAN+SOC single point with density of states (10 atoms, 147 k-points, 1,176-point k-mesh for the density of states): 97 s on 16 vCPUs (AMD EPYC).", "Together these used 1.7 vCPU-hours."]}}